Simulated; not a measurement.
{"material": "amorphous Sb₂₀Se₅₃.₆Te₂₆.₄", "family": "chalcogenide glasses", "design": {"Ge": 0, "As": 0, "Sb": 20, "Si": 0, "Ga": 0, "chalcogens": {"Se": 67, "Te": 33}}, "nominal_atomic_percent": {"Sb": 20, "Se": 53.6, "Te": 26.4}, "method": "One small cell of this glass, which a learned potential quenched from the melt. r²SCAN-D3 in the DFT code relaxed the atoms without spin, in a cell whose volume the potential had set, and HSE06 was run on the result. A gap lies between a cell's highest filled and lowest empty levels at Γ. The gap without tail states leaves about four orbitals per hundred atoms out of each band. The formation energy is from the elements' crystals, with no correction. The quench is many orders of magnitude faster than any real melt's, and the glass has no hydrogen or pores, so a deposited film may be denser or lighter. This composition may crystallise or unmix when it is really melted. In tests r²SCAN-D3 lowered the potential's resting cells by 20 to 75 meV/atom, so the potential's structures are approximate. No glass with Sb and without Ge was compared with measurements. In such selenides this potential has given Sb four Se at 2.72 Å, where measured Ge–Ga–Sb–Se glasses have three at 2.58 Å, so this network may be its artefact.", "check_against_measurements": "None of these values has been checked against measurements.", "atoms_in_the_cell": {"Sb": 16, "Se": 43, "Te": 21}, "shows_crystalline_order": false, "formation_energy_ev_per_atom": -0.04, "relaxation": {"converged": true, "steps": 36, "energy_change_ev": -4.451, "largest_force_left_ev_per_angstrom": 0.032}, "structure_from_the_learned_potential": {"cubic_cell_side_angstrom": 13.668, "positions_angstrom": {"Sb": [[6.041, 8.367, 9.69], [7.789, 1.703, 4.175], [12.617, 11.944, 0.482], [1.487, 0.582, 12.779], [2.282, 3.343, 8.808], [4.625, 0.589, 9.028], [6.478, 6.126, 6.632], [4.577, 3.738, 3.773], [4.08, 9.597, 5.298], [1.564, 7.938, 1.514], [9.277, 11.912, 2.547], [2.465, 9.826, 11.922], [6.941, 11.878, 10.903], [10.575, 5.874, 2.511], [5.234, 6.911, 1.452], [1.519, 8.369, 8.181]], "Se": [[1.911, 0.802, 8.795], [3.866, 9.145, 1.3], [6.682, 4.182, 12.731], [6.862, 10.4, 2.704], [12.159, 0.743, 9.12], [4.336, 12.585, 3.585], [12.324, 3.006, 8.522], [4.9, 13.392, 11.477], [1.691, 2.319, 1.045], [6.055, 10.409, 12.91], [8.685, 12.839, 4.97], [1.216, 11.383, 10.16], [5.073, 3.904, 6.365], [10.563, 9.84, 3.596], [5.806, 10.643, 6.958], [1.263, 3.881, 11.19], [11.684, 13.2, 2.509], [7.338, 13.599, 8.33], [2.365, 11.196, 6.508], [12.576, 0.45, 12.692], [7.597, 2.258, 11.79], [0.357, 8.776, 13.018], [10.358, 7.375, 5.993], [3.534, 7.486, 6.729], [7.006, 4.245, 3.209], [0.597, 13.374, 4.662], [10.324, 4.392, 0.37], [10.902, 7.681, 12.199], [2.778, 7.702, 10.416], [6.755, 8.254, 12.243], [0.853, 9.945, 3.093], [3.743, 6.243, 3.472], [10.232, 2.532, 3.269], [0.195, 6.109, 7.893], [9.139, 3.024, 10.152], [4.608, 3.069, 9.883], [8.532, 9.055, 9.079], [9.79, 11.151, 13.349], [3.887, 11.228, 8.343], [8.942, 13.032, 12.166], [1.671, 12.245, 0.744], [6.351, 5.869, 9.224], [13.128, 5.357, 2.264]], "Te": [[7.481, 0.77, 1.473], [11.894, 9.491, 8.368], [0.492, 2.215, 4.942], [9.223, 5.152, 6.65], [4.878, 0.76, 5.219], [4.076, 3.113, 0.328], [3.372, 5.65, 13.114], [4.941, 13.355, 1.19], [12.705, 11.821, 6.237], [12.405, 3.918, 10.978], [8.073, 2.373, 7.896], [8.986, 5.93, 12.551], [10.743, 8.531, 1.355], [10.67, 13.361, 7.223], [0.215, 5.755, 4.687], [7.326, 8.057, 3.405], [12.392, 11.017, 10.588], [13.505, 8.537, 4.982], [12.062, 6.857, 9.735], [8.382, 9.065, 6.513], [11.46, 2.74, 5.492]]}}, "structure_relaxed_by_dft": {"cubic_cell_side_angstrom": 13.668, "positions_angstrom": {"Sb": [[5.885, 8.186, 9.55], [7.613, 1.094, 4.777], [12.094, 12.082, 0.814], [1.326, 0.664, 12.788], [2.004, 3.194, 8.813], [4.697, 0.735, 8.931], [6.043, 5.79, 6.437], [4.171, 3.457, 3.583], [3.641, 9.23, 5.168], [1.686, 7.401, 1.058], [8.637, 11.545, 2.527], [2.648, 10.28, 12.305], [7.17, 11.822, 10.897], [11.262, 5.843, 2.437], [5.309, 6.62, 0.967], [1.627, 8.66, 8.587]], "Se": [[2.151, 0.657, 8.302], [3.826, 8.897, 1.096], [6.232, 4.408, 12.782], [6.912, 9.302, 3.242], [12.246, 0.615, 9.0], [4.817, 12.17, 3.483], [12.143, 2.969, 8.435], [5.156, 13.4, 11.376], [1.277, 2.341, 1.118], [6.294, 10.158, 12.756], [8.538, 12.336, 5.068], [1.288, 11.708, 10.419], [4.618, 3.595, 6.277], [10.559, 10.116, 3.625], [6.432, 11.335, 6.838], [0.958, 3.282, 11.256], [10.816, 13.427, 2.522], [8.429, 0.316, 8.254], [2.665, 11.188, 6.646], [12.39, 0.357, 12.773], [8.212, 3.152, 12.555], [0.513, 8.975, 12.99], [9.647, 6.729, 4.945], [3.206, 7.397, 6.926], [6.709, 3.629, 2.905], [0.675, 0.108, 3.966], [12.069, 5.414, 13.57], [10.999, 8.343, 11.332], [3.135, 8.031, 10.686], [6.739, 7.927, 12.077], [1.432, 9.146, 3.735], [3.846, 6.033, 3.153], [10.662, 3.192, 2.61], [0.15, 6.476, 8.968], [8.982, 3.924, 10.466], [4.197, 2.983, 10.16], [8.5, 8.718, 8.928], [9.888, 11.044, 13.375], [4.49, 11.137, 8.224], [8.778, 13.035, 12.591], [2.018, 12.233, 0.789], [5.805, 5.677, 9.022], [0.008, 5.523, 3.256]], "Te": [[7.307, 1.268, 1.956], [11.497, 10.466, 8.146], [0.333, 2.278, 5.243], [8.728, 4.684, 6.489], [4.828, 0.474, 5.111], [3.657, 3.012, 0.343], [3.235, 5.561, 12.788], [4.467, 13.184, 1.166], [13.44, 12.132, 5.721], [12.072, 3.599, 10.927], [7.644, 2.66, 8.617], [9.945, 6.451, 12.608], [11.613, 8.867, 1.754], [11.051, 13.305, 6.962], [13.491, 5.893, 5.795], [7.843, 6.97, 3.032], [12.427, 11.467, 10.521], [13.372, 8.713, 5.543], [11.384, 7.41, 8.93], [7.665, 9.05, 6.539], [11.245, 2.696, 4.99]]}}, "run_times": ["a learned potential's quench at 0.5 K/ps in LAMMPS, 4 melts to a run, 4 runs (399 to 401 atoms): 6,904 to 7,020 s each on 4 vCPUs (AMD EPYC).", "a learned potential's quench of 6 small cells in LAMMPS (80 atoms): 196 s on 4 vCPUs (AMD EPYC).", "r²SCAN-D3 relaxation, 6 runs (79 to 80 atoms): 265 to 936 s each on 16 vCPUs (Intel Xeon).", "r²SCAN-D3 single point, 6 runs (79 to 80 atoms): 15 to 72 s each on 16 vCPUs (AMD EPYC, Intel Xeon).", "HSE06 single point, 6 runs (79 to 80 atoms): 395 to 830 s each on 16 vCPUs (Intel Xeon)."]}